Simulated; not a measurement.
{"formula": "LaAu3Ge2", "space_group": "C2/m", "property": "relaxed structure and formation energy", "method": {"name": "r²SCAN", "program": "our DFT code", "known_error": "On alloys and other crystals with few anions or none in our tests, it missed measured formation enthalpies by 0.05 eV per atom and volumes by 1.5% on average. Its competing phases and elements may have used any of our builds. Put on one zero, their energies agreed within 0.13 meV per atom in nine of ten, but about one magnetic run in fifty ended in another state."}, "notes": ["A learned potential took the relaxation's first steps, and DFT finished it. No distortion of lower symmetry was looked for, except any that an order of spins or orbitals brings, so the crystal may be unstable against one.", "The values with spin–orbit coupling rest on a further run, with no atom moved. All the others leave it out. In our tests on six compounds, our DFT code and VASP differed by 0.01 eV per atom on average in the coupling's effect on the formation energy.", "The hull is built from a list of measured and predicted phases of these elements, in the same method. Most of those were relaxed by a learned potential and then loosely by DFT, which in a few left the potential's cell as it was.", "In our tests the cohesive energies of 22 transition metals missed by 0.4 eV per atom on average, and a compound carries its elements' errors in proportion.", "The states at the Fermi level are averaged over about 0.1 eV.", "A label such as La1 counts that element's sites, in the structure's order.", "The formation energy is relative to double hcp La, fcc Au and diamond Ge.", "Our list of phases has no other structure of this formula, so none was compared."], "structure": {"cell": {"a": 16.993, "b": 4.494, "c": 10.131, "beta": 104.65}, "sites": [["La", "2a", 0, 0, 0], ["La", "4i", 0.1717, 0, 0.7067], ["Au", "2d", 0, 0.5, 0.5], ["Au", "4i", 0.015, 0, 0.3423], ["Au", "4i", 0.1919, 0, 0.363], ["Au", "4i", 0.3384, 0, 0.0576], ["Au", "4i", 0.3788, 0, 0.8092], ["Ge", "4i", 0.1965, 0, 0.1], ["Ge", "4i", 0.3415, 0, 0.5321], ["Ge", "4i", 0.4758, 0, 0.2259]], "relaxed_in": "r²SCAN", "before_relaxation": {"source": "a calculated one from the Alexandria database", "space_group": "C2/m", "cell": {"a": 17.093, "b": 4.523, "c": 10.241, "beta": 105.09}, "sites": [["La", "2a", 0, 0, 0], ["La", "4i", 0.1682, 0, 0.7038], ["Au", "2d", 0, 0.5, 0.5], ["Au", "4i", 0.0207, 0, 0.3421], ["Au", "4i", 0.1964, 0, 0.3637], ["Au", "4i", 0.3374, 0, 0.0575], ["Au", "4i", 0.3782, 0, 0.8096], ["Ge", "4i", 0.1961, 0, 0.1003], ["Ge", "4i", 0.3443, 0, 0.5338], ["Ge", "4i", 0.4754, 0, 0.2256]]}}, "values": {"formation_energy_eV_per_atom": -0.53, "energy_above_hull_meV_per_atom": 15, "cohesive_energy_eV_per_atom": 4.19, "band_gap_eV": 0.0, "states_at_fermi_level_per_eV_per_atom": 0.28, "unenhanced_sommerfeld_coefficient_mJ_per_K2_per_mol_of_atoms": 0.66, "density_g_per_cm3": 11.65, "volume_Å3_per_atom": 20.79, "magnetic_order": "none", "formation_energy_with_spin_orbit_eV_per_atom": -0.545, "band_gap_with_spin_orbit_eV": 0.0, "states_at_fermi_level_with_spin_orbit_per_eV_per_atom": 0.29, "dimensions_of_bonding": 3, "is_polar": false, "nearest_neighbours_Å": {"Au–Ge": 2.52, "La–Au": 3.08, "La–Ge": 3.23}, "neighbours": {"La1": "6 Ge (2 at 3.23 and 4 at 3.31 Å) and 10 Au (4 at 3.32, 2 at 3.41 and 4 at 3.71 Å)", "La2": "7 Au at 3.08 to 3.58 Å and 6 Ge (2 at 3.27, 2 at 3.42 and 2 at 3.56 Å) [1 more Ge at 3.75 Å]", "Au1": "4 Ge (2 at 2.70 and 2 at 2.79 Å) and 4 Au at 2.81 Å", "Au2": "4 Ge (2 at 2.55 and 2 at 3.32 Å), 3 Au (2 at 2.81 and 1 at 2.96 Å) and 2 La at 3.08 and 3.41 Å [1 more Au at 3.36 Å]", "Au3": "4 Ge (2 at 2.61, 1 at 2.68 and 1 at 2.69 Å), 3 Au (2 at 2.91 and 1 at 2.96 Å) and 3 La (2 at 3.43 and 1 at 3.58 Å)", "Au4": "4 Ge (1 at 2.52, 1 at 2.55 and 2 at 2.73 Å), 1 Au at 2.77 Å and 4 La (2 at 3.31 and 2 at 3.71 Å) [2 more Au at 3.70 Å]", "Au5": "4 Ge (1 at 2.58, 1 at 2.72 and 2 at 2.85 Å), 3 Au (1 at 2.77 and 2 at 2.91 Å) and 3 La (2 at 3.32 and 1 at 3.41 Å)", "Ge1": "6 Au at 2.55 to 2.85 Å and 3 La (1 at 3.23 and 2 at 3.42 Å) [1 more La at 3.90 Å]", "Ge2": "7 Au (5 at 2.61 to 2.79 and 2 at 3.32 Å) and 2 La at 3.27 Å [1 more La at 3.75 Å]", "Ge3": "5 Au at 2.52 to 2.70 Å, 4 La (2 at 3.31 and 2 at 3.56 Å) and 1 Ge at 3.44 Å"}, "lowest_mixture_of_other_formulas": [{"formula": "La14Au51", "space_group": "P-6", "share_of_atoms": 0.471, "formation_energy_eV_per_atom": -0.712, "structure_is_from": "the Materials Project"}, {"formula": "LaAu2Ge2", "space_group": "I4/mmm", "share_of_atoms": 0.326, "formation_energy_eV_per_atom": -0.643, "structure_is_by_analogy": true}, {"formula": "Ge", "share_of_atoms": 0.203}], "energy_above_that_mixture_meV_per_atom": 15}, "notes_on_the_results": {"notes": ["The relaxed crystal is itself among the listed phases, one from Alexandria.", "No lower state came from starting with parallel spins.", "Its electrons could fill whole bands, but these overlap the next by at least 1.68 eV."]}, "run_times": {"relaxation_and_ground_state": ["The learned potential PET-MAD, first guess at the structure, which DFT may not use (18 atoms): 25 s on 4 vCPUs (AMD EPYC).", "Our DFT code, r²SCAN single point (18 atoms, 30 k-points, spin-polarised): 33 s on 4 vCPUs (Intel Xeon).", "Our DFT code, r²SCAN single point, 4 runs (18 atoms): from 6 s (96 k-points, light settings) to 30 s (270 k-points) on 16 vCPUs (AMD EPYC), summing to 60 s.", "Our DFT code, r²SCAN relaxation (18 atoms, 120 k-points, 6 steps): 27 s on 16 vCPUs (Intel Xeon).", "Our DFT code, r²SCAN single point with band energies (18 atoms, 120 k-points, bands at 168 k-points): 27 s on 16 vCPUs (AMD EPYC).", "Our DFT code, r²SCAN single point with density of states (18 atoms, 60 k-points, 480-point k-mesh for the density of states): 18 s on 16 vCPUs (AMD EPYC).", "Our DFT code, r²SCAN+SOC single point with density of states (18 atoms, 60 k-points, 480-point k-mesh for the density of states): 58 s on 16 vCPUs (AMD EPYC).", "Together these used 55 vCPU-minutes."]}}